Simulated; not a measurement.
{"formula": "Ti3Ni2Cu", "space_group": "Cmmm", "property": "altermagnetism and spin splitting", "method": {"name": "r²SCAN", "program": "dft", "known_error": "Its classing of a given order agreed with a second analysis for all 137 antiferromagnets in our tests, so it is as sure as the calculated order and structure."}, "notes": ["The remaining notes are on the crystal's structure and ground state.", "r²SCAN can give a metal moments that are too large, or that the real one lacks, and can choose the wrong order."], "caution": "The crystal's structure or ground state is in some doubt; see the notes after the results.", "values": {"is_altermagnet": false, "largest_spin_moment_within_a_sphere_μB": 0.6}, "structure": {"cell": {"a": 4.226, "b": 12.886, "c": 3.025}, "sites": [["Ti", "2a", 0, 0, 0], ["Ti", "4i", 0, 0.3255, 0], ["Ni", "4j", 0, 0.1503, 0.5], ["Cu", "2c", 0.5, 0, 0.5]], "relaxed_in": "r²SCAN", "starting_structure": "a calculated one from the Alexandria database"}, "ground_state": {"method": "r²SCAN", "program": "dft", "energy_above_hull_meV_per_atom": 74, "magnetic_order": "antiferromagnetic", "kind_of_order_is_decided_in_this_method": false}, "notes_on_the_results": {"notes": ["In the calculated order, spins are parallel out to 4.23 Å, and opposed in all of the Ti2–Ti2 pairs at 4.50 Å and in none at 5.20 Å. An element's sites are numbered as they come in the structure. The real crystal's pattern can be another.", "It isn't an altermagnet, since a translation takes one spin's atoms to the other's, which makes the two spins' bands the same at every k-point. None of the orders that were searched is one.", "The remaining notes are on the crystal's structure and ground state.", "The magnetic order is undecided, since the lowest states are too close to rank with confidence."]}}